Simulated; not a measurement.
{"formula": "HfTi2MnCo8", "space_group": "R3m", "property": "Bader charges", "method": {"name": "r²SCAN, with Bader's analysis of the density", "program": "our DFT code", "known_error": "In our tests on over 100 crystals, our DFT code's and VASP's mean charges of an element differed by 0.01 e in the median, and by about 0.3 e at most, in perchlorates, where our DFT code's match a calculation with all the electrons."}, "notes": ["Sites are numbered by element in the order of the structure's list, and are given only where an element's atoms differ by 0.05 e or more.", "A Bader charge is not an oxidation state: in a salt it's usually smaller, and in an alloy it also counts how the atoms share the space.", "Our own script averages the atoms' charges, and gives any maximum of the density on a bond between two like atoms of a non-metal or metalloid to those atoms.", "Electrons between the atoms, as in an electride, count as an atom's unless the density has a maximum there.", "The values leave out spin–orbit coupling.", "The remaining notes are on the crystal's structure and ground state.", "r²SCAN puts the magnetic metals Cr, Fe and Co too low in energy beside many of their compounds, so one that has been made can seem unstable, most of all where that element is among its competing phases.", "r²SCAN can give a metal moments that are too large, or that the real one lacks, and can choose the wrong order."], "structure": {"cell": {"a": 4.748, "c": 23.325}, "sites": [["Hf", "3a", 0, 0, 0], ["Ti", "3a", 0, 0, 0.1279], ["Ti", "3a", 0, 0, 0.5051], ["Mn", "3a", 0, 0, 0.6259], ["Co", "3a", 0, 0, 0.314], ["Co", "3a", 0, 0, 0.8142], ["Co", "9b", 0.1659, 0.8341, 0.3991], ["Co", "9b", 0.1677, 0.8323, 0.8965]], "relaxed_in": "r²SCAN", "starting_structure": "a calculated one, made by putting other elements into a structure from the Materials Project or the Crystallography Open Database and relaxing it with the learned potential PET-OMat"}, "values": {"mean_charges_e": {"Hf": 1.53, "Ti": 1.35, "Mn": 0.42, "Co": -0.58}, "charges_of_unlike_sites_e": {"Co1": -0.52, "Co2": -0.64, "Co3": -0.61, "Co4": -0.56}, "mean_basin_volumes_Å3": {"Hf": 13.1, "Ti": 10.3, "Mn": 12.5, "Co": 13.2}}, "ground_state": {"method": "r²SCAN", "program": "our DFT code", "energy_above_hull_meV_per_atom": 41, "magnetic_order": "ferrimagnetic"}, "run_times": {"this_property": ["Our DFT code, r²SCAN single point with Bader charges (12 atoms, 784 k-points, spin-polarised): 85 s on 16 vCPUs (AMD EPYC)."]}}